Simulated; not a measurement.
{"formula": "K2Cd3Ge2S8", "space_group": "C2", "property": "Bader charges", "method": {"name": "r²SCAN+rVV10, with Bader's analysis of the density", "program": "our DFT code", "known_error": "In our tests on over 100 crystals, our DFT code's and VASP's mean charges of an element differed by 0.01 e in the median, and by about 0.3 e at most, in perchlorates, where our DFT code's match a calculation with all the electrons."}, "notes": ["Sites are numbered by element in the order of the structure's list, and are given only where an element's atoms differ by 0.05 e or more.", "A Bader charge is not an oxidation state: in a salt it's usually smaller, and in an alloy it also counts how the atoms share the space.", "Our own script averages the atoms' charges, and gives any maximum of the density on a bond between two like atoms of a non-metal or metalloid to those atoms.", "The remaining notes are on the crystal's structure and ground state.", "The gap in r²SCAN+rVV10 is typically 20 to 30% too narrow, by our tests."], "structure": {"cell": {"a": 9.34, "b": 8.356, "c": 9.532, "beta": 92.57}, "sites": [["K", "4c", 0.2204, 0, 0.7202], ["Cd", "2a", 0, 0.2677, 0], ["Cd", "2a", 0, 0.732, 0], ["Cd", "2b", 0, 0.666, 0.5], ["Ge", "4c", 0.2378, 0.479, 0.7598], ["S", "4c", 0.0347, 0.3463, 0.749], ["S", "4c", 0.0682, 0.8244, 0.2482], ["S", "4c", 0.2458, 0.1077, 0.0357], ["S", "4c", 0.2505, 0.6415, 0.5781]], "relaxed_in": "r²SCAN+rVV10", "starting_structure": "a calculated one from the Open Quantum Materials Database"}, "values": {"mean_charges_e": {"K": 0.82, "Cd": 0.93, "Ge": 1.45, "S": -0.92}, "charges_of_unlike_sites_e": {"S1": -0.9, "S2": -0.95, "S3": -0.95, "S4": -0.87}, "mean_basin_volumes_Å3": {"K": 20.2, "Cd": 20.3, "Ge": 12.5, "S": 30.6}}, "ground_state": {"method": "r²SCAN+rVV10", "program": "our DFT code", "energy_above_hull_meV_per_atom": 21, "magnetic_order": "none"}, "run_times": {"this_property": ["Our DFT code, r²SCAN+rVV10 single point with Bader charges (15 atoms, 100 k-points): 13 s on 16 vCPUs (AMD EPYC)."]}}